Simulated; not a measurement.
{"property": "how strain changes a point defect's energies", "host": "fluorite-type CoSi2", "formula": "CoSi2", "defect": "Sc on a site of Co", "symbol": "Sc_Co", "method": "Plane-wave PAW DFT, in a supercell of 96 sites with 6×6×6 k-points, Methfessel–Paxton smearing of 0.2 eV and the defect's own symmetry, at 0 K and without vibrations, dispersion or spin–orbit coupling. It started on that site and was rattled and relaxed, and no other site was searched. PBEsol relaxed the atoms to 0.005 eV/Å without strain, and to 0.01 at each strain of the series. r²SCAN and RPBE each moved the atoms again, without strain. Each method has its own lattice and elastic constants, and its cutoff's middle is 390 eV in PBEsol, 570 eV in r²SCAN and 390 eV in RPBE. Each relaxed cell was searched for lower electronic states of that symmetry. A strained one starts from the unstrained structure and magnetic order, so another form may come lower under strain. Dipoles come from the stress less the perfect supercell's, averaged over the defect's own symmetry.", "known_error": "On about 4×4×4 k-points the main method (PBEsol, or RPBE in Fe, Co and Ni) missed 63 measured volumes of solutes and vacancies in elemental metals by just over 25% of their mean size on average, with every clear sign right, which narrowly fails a mark that was set beforehand. It was worst in iron and for both vacancies that were checked, whose contractions came out about twice the measured ones. No compound was checked. The series' departures from straight lines depend on the k-mesh, and are unsure.", "definitions": "Strain and stress are positive in tension. The conventional cell's a lies along x and its b in the plane of x and y, and tensors are listed as xx, yy, zz, yz, xz and xy. The elastic dipole is minus the formation energy's slope in the strain, with the atoms' chemical potentials fixed. The relaxation volume is that energy's slope in the pressure, where 1 Å³ is 6.24 meV/GPa. It's the crystal's change of volume at a fixed number of sites. An atom's listed neighbours are only its nearest, and may leave out bonds that are over about a tenth longer. Under biaxial strain the crystal is a film on the named plane with a free face, and under uniaxial stress a bar along the named direction with free sides, both by linear elasticity. Slopes are for the printed orientation under each equivalent plane or direction. The series takes at each sign the one that lowers the energy most, as if the defect could turn.", "notes": ["In PBEsol a first series tipped the defect into a form that is 0.07 eV lower even without strain, and all its values are for that form."], "host_crystal": {"space_group": "Fm-3m", "a_b_c_Å": {"PBEsol": [5.312, 5.312, 5.312], "r²SCAN": [5.315, 5.315, 5.315], "RPBE": [5.391, 5.391, 5.391]}, "volume_per_atom_Å3": {"PBEsol": 12.49, "r²SCAN": 12.51, "RPBE": 13.05}, "bulk_modulus_GPa": {"PBEsol": 194, "r²SCAN": 197, "RPBE": 171}, "elastic_constants_in_PBEsol_GPa": {"C11": 263, "C12": 160, "C44": 96}}, "structure_in_PBEsol": {"point_group_within_0.04_Å": "4mm", "in_words": "One Sc lies between the sites, with 4 Si at 2.40 Å. A site of Co, which in the perfect crystal has 8 neighbours at a mean 2.30 Å, is empty, with 4 Si at 2.19 Å and 4 Si at 2.78 Å from its middle. The host's other largest moves are Si by 0.51 Å, Si by 0.51 Å, Si by 0.51 Å and Si by 0.51 Å.", "nearest_atoms_Å": ["Sc 0.00 0.00 -0.53", "Si 1.32 1.32 1.67", "Si 1.32 -1.32 1.67", "Si -1.32 -1.32 1.67", "Si -1.32 1.32 1.67", "Si -1.68 -1.68 -0.92", "Si 1.68 1.68 -0.92", "Si -1.68 1.68 -0.92", "Si 1.68 -1.68 -0.92"]}, "Bader_charges_and_volumes_in_PBEsol": "Sc +1.15 e and 10.3 Å³; the perfect host's Co -1.17 e and 13.5 Å³; the perfect host's Si +0.58 e and 12.0 Å³", "elastic_dipole_eV": {"PBEsol": [25.0, 25.0, 3.2, 0.0, 0.0, 0.0], "r²SCAN": [26.7, 26.7, 5.5, 0.0, 0.0, 0.0], "RPBE": [23.9, 23.9, 4.0, 0.0, 0.0, 0.0]}, "relaxation_volume_Å3": {"PBEsol": 14.6, "r²SCAN": 15.9, "RPBE": 16.2}, "slopes_of_the_formation_energy": {"meV_per_%_of_biaxial_strain": {"(0 0 1)": {"PBEsol": -462, "r²SCAN": -468, "RPBE": -429}, "(0 1 0), (1 0 0)": {"PBEsol": 23, "r²SCAN": -1, "RPBE": 20}}, "meV_per_%_of_strain_under_uniaxial_stress": {"[1 0 0], [0 1 0]": {"PBEsol": -143, "r²SCAN": -146, "RPBE": -132}, "[0 0 1]": {"PBEsol": 158, "r²SCAN": 145, "RPBE": 144}}}, "agreement_of_the_methods": "Each of the defect's volumes and slopes has 3 methods. Of the 5 that aren't close to zero, they differ on the sign of 1 (the biaxial slope for the defect on (0 1 0)), and their range is a median 10% of the largest size.", "series_in_PBEsol": {"hydrostatic_pressure": {"volume_change_%": [-1.5, 0.0, 1.5], "pressure_GPa": [3.02, 0.0, -2.81], "defect": {"change_in_formation_energy_meV": [267, 0, -266], "mean_distance_from_Sc_to_its_4_nearest_Si_Å": [2.386, 2.403, 2.42]}}, "biaxial_strain_on_(0 0 1)_unless_another_is_named": {"strain_%": [-2.0, -1.0, 0.0, 1.0, 2.0], "stress_GPa": [-4.57, -2.27, 0.0, 2.28, 4.63], "volume_change_per_unit_strain": 0.78, "defect": {"plane": ["(0 1 0)", "(0 1 0)", null, "(0 0 1)", "(0 0 1)"], "change_in_formation_energy_meV": [-46, -24, 0, -460, -916], "mean_distance_from_Sc_to_its_4_nearest_Si_Å": [2.391, 2.396, 2.403, 2.412, 2.424]}}, "uniaxial_stress_along_[1 0 0]_unless_another_is_named": {"strain_%": [-1.0, 0.0, 1.0], "stress_GPa": [-1.47, 0.0, 1.36], "volume_change_per_unit_strain": 0.24, "defect": {"direction": ["[0 0 1]", null, "[1 0 0]"], "change_in_formation_energy_meV": [-162, 0, -141], "mean_distance_from_Sc_to_its_4_nearest_Si_Å": [2.401, 2.403, 2.406]}}}, "run_times": ["PBEsol relaxation, in the DFT code (96 atoms): 87 s on 16 vCPUs (Intel Xeon Platinum 8488C).", "PBEsol relaxation and search for lower states of the perfect supercell, in the DFT code (96 atoms): 55 s on 16 vCPUs (AMD EPYC).", "PBEsol relaxation and search for lower states, in the DFT code, 2 runs (96 atoms): 539 to 1,481 s each on 16 vCPUs (AMD EPYC 9755, Intel Xeon Platinum 8488C).", "PBEsol relaxations and searches for lower states under strain of the perfect supercell, in the DFT code, 6 runs (96 atoms): 101 to 382 s each on 16 vCPUs (AMD EPYC).", "PBEsol relaxations and searches for lower states under strain, in the DFT code, in which at least one calculation stopped for want of memory, 3 runs (96 atoms): 379 to 639 s each on 16 vCPUs (AMD EPYC, AMD EPYC 9755).", "PBEsol relaxations and searches for lower states under strain, in the DFT code, 3 runs (96 atoms): 1,217 to 1,872 s each on 32 vCPUs (AMD EPYC, AMD EPYC 9755, Intel Xeon).", "PBEsol relaxations and searches for lower states under strain, in the DFT code, 3 runs (96 atoms): 587 to 1,335 s each on 16 vCPUs (AMD EPYC, Intel Xeon 6975P-C).", "r²SCAN relaxation and search for lower states of the perfect supercell, in the DFT code (96 atoms): 144 s on 16 vCPUs (AMD EPYC).", "r²SCAN relaxation and search for lower states, in the DFT code (96 atoms): 1,540 s on 16 vCPUs (AMD EPYC 9755).", "RPBE relaxation and search for lower states of the perfect supercell, in the DFT code (96 atoms): 84 s on 16 vCPUs (AMD EPYC).", "RPBE relaxation and search for lower states, in the DFT code (96 atoms): 723 s on 16 vCPUs (AMD EPYC 9755)."]}